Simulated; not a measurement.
{"formula": "V3Si2", "space_group": "P4/mbm", "property": "electron–phonon coupling and superconductivity", "method": {"name": "An attempt at harmonic phonons and their coupling to the electrons by linear response in r²SCAN, without spin–orbit coupling, and then at the isotropic Eliashberg equations, with an assumed μ* of 0.13, the conventional value (arXiv:cond-mat/9604124), which we take at the phonons' root mean square energy", "program": "dft", "known_error": "In our tests on 39 superconductors it gave 0.3 to 5.5 times the measured transition temperature, and typically 1.3 times, on 20 its λ was typically 1.5 times the value inferred from experiment, and a few metals that hardly superconduct, or don't, got transitions of up to 12 K."}, "notes": ["Spin fluctuations are left out, and if they are strong here they would lower the transition, or remove it.", "In our test, V and two compounds of Ni got three to five times their measured transitions, and other crystals that are rich in V, Cr or Ni may too.", "The remaining notes are on the crystal's structure and ground state.", "r²SCAN can give a metal moments that are too large, or that the real one lacks, and can choose the wrong order."], "caution": "Some of these results are doubtful; see the notes after them.", "structure": {"cell": {"a": 6.346, "c": 3.239}, "sites": [["V", "2a", 0, 0, 0], ["V", "4h", 0.17, 0.67, 0.5], ["Si", "4g", 0.3695, 0.8695, 0]], "relaxed_in": "r²SCAN", "starting_structure": "a calculated one from the Open Quantum Materials Database"}, "values": {"electron_phonon_coupling_lambda": null, "superconducting_temperature_K": null}, "ground_state": {"method": "r²SCAN", "program": "dft", "energy_above_hull_meV_per_atom": 66, "magnetic_order": "ferromagnetic"}, "notes_on_the_results": {"notes": ["No value is given. The ground state has moments, which a run in PBEsol didn't keep, and this calculation is of the crystal without them.", "The run's numbers follow all the same. They may be far off.", "The DFT code relaxed the crystal again in r²SCAN, where its volume is 0.6% smaller. Linear response gave its harmonic phonons and their coupling to the electrons, on a mesh that stands for a supercell 11 Å wide. The electrons' smearing of 0.4 eV, with which the phonons were calculated, can hide a weak charge-density wave. For the sums over the Fermi surface, the phonons and their coupling were interpolated onto a much denser mesh.", "Coupling: λ = 0.76, with 0.80 states per eV per atom at r²SCAN's Fermi level. The density of states is averaged over much less than 0.1 eV, and a mean over that range differs from it. The phonons that couple have a logarithmic mean of 18.9 meV and a root mean square of 25.0 meV, so λ⟨ω²⟩ = 475 meV². That product goes inversely as the mass of the atoms that move, so it weighs light atoms most, and compares the strength of scattering only between crystals of like masses. The highest phonon is 65.8 meV.", "Phonons under 18.9 meV give half of λ. By wavevector, the 40% of the zone that couples most strongly gives half. The three lowest of the 30 branches give 41%. By the atoms that move, V gives 0.61 and Si gives 0.15.", "Transition: the isotropic Eliashberg equations give 6.8 K with an assumed repulsion of μ* = 0.13 at the phonons' root mean square energy, 9.0 K with 0.10 and 5.0 K with 0.16. McMillan's formula gives 7.3 K, and Allen and Dynes's 7.6 K.", "The anisotropic equations, which let the gap vary over the Fermi surface as it can in a clean crystal, and follow the density of states away from the Fermi level, give 7.3 K. At a quarter of that temperature, the middle 90% of the states at the Fermi level have gaps of 0.77 to 1.32 meV, a spread of 49% of their mean.", "The coupling makes the electrons 1 + λ = 1.76 times as heavy, and with that their heat capacity over the temperature is γ = 16.62 mJ/(mol K²) per formula unit. The bands alone give a plasma energy of E = 3.5 eV and a Fermi speed of v = 0.28 × 10⁶ m/s, in the mean over directions. Without defects, the London penetration depth is then ħc√(1 + λ)/E = 75 nm. Mitrović's fit gives a superconducting gap of Δ = 1.07 meV for the isotropic transition, and so a coherence length of ħv/(πΔ(1 + λ)) = 30.7 nm.", "With an eighth of the points on the mesh for the Fermi surface, λ comes out within 1%, and the transition 0.1 K lower. The full mesh's density of states is within 3% of the converged one. The phonons' own mesh wasn't refined. At q = (0.5, 0, 0) and q = (0.5, 0, 0.5) in the reciprocal axes of the cell that is given, where a distortion would double the primitive cell, the phonons are merely interpolated, so an instability there could be missed."]}, "run_times": {"this_property": ["r²SCAN single point, 2 runs (10 atoms): 8 s (72 k-points) and 23 s (640 k-points) on 4 vCPUs (Intel Xeon).", "r²SCAN relaxation (10 atoms, 300 k-points, 6 steps): 23 s on 4 vCPUs (Intel Xeon).", "r²SCAN DFPT electron–phonon coupling with its ground state, Boltzmann resistivity and Eliashberg equations (10 atoms, 216 k-points, 8-point q-mesh, 4,096-point fine k- and q-mesh): 37 min on 60 vCPUs (Intel Xeon).", "Together these used 37 vCPU-hours."]}}